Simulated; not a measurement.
{"formula": "TlFeO3", "space_group": "Pnma", "property": "band gap", "method": {"name": "HSE06, without phonons or spin–orbit coupling, but for the values that name the coupling", "program": "dft", "known_error": "In our tests on 44 magnetic insulators of 3d metals, HSE06 missed the measured gap, mostly an edge of absorption, by 0.7 eV on average, and was usually too wide."}, "notes": ["That is with the moments along c, and is only an estimate, since a magnet's band edges may be other states in the two methods.", "Coordinates of k are in the reciprocal axes of the conventional cell.", "The remaining notes are on the crystal's structure and ground state.", "r²SCAN+U can choose the wrong magnetic order, or give one to a crystal that really has none."], "values": {"band_gap_eV": 1.5, "gap_type": "indirect", "valence_top_at": "zone-boundary point k = (0, 0.5, 0.5)", "conduction_bottom_at": "Γ", "least_direct_gap_eV": 1.89, "least_direct_gap_at": "Γ", "band_gap_with_spin_orbit_eV": 1.51, "sizes_of_the_largest_moments_within_atomic_spheres_μB": {"Fe": 4.02}}, "structure": {"cell": {"a": 5.479, "b": 7.826, "c": 5.338}, "sites": [["Tl", "4c", 0.0504, 0.25, 0.4832], ["Fe", "4a", 0, 0, 0], ["O", "4c", 0.4467, 0.25, 0.6125], ["O", "8d", 0.1986, 0.5608, 0.6955]], "relaxed_in": "r²SCAN+U (U = 2.5 eV on Fe)", "starting_structure": "a measured one from the Crystallography Open Database"}, "ground_state": {"method": "r²SCAN+U", "program": "dft", "energy_above_hull_meV_per_atom": 30, "band_gap_eV": 0.73, "band_gap_with_spin_orbit_eV": 0.74, "magnetic_order": "antiferromagnetic"}, "notes_on_the_results": {"notes": ["The gap with spin–orbit coupling is HSE06's, plus the 0.01 eV that the coupling adds to the gap in r²SCAN+U on this structure."]}, "run_times": {"this_property": ["HSE06 single point with band energies (20 atoms, 32 k-points, bands at 1 k-point, spin-polarised): 63 s on 16 vCPUs (AMD EPYC)."]}}